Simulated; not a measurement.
{"material": "amorphous SiO₂/largely crystalline HfO₂ with an oxide layer of 75% Lu and 25% Sn", "family": "dipole layers between amorphous silica and largely crystalline hafnia", "design": {"dopant": "Sn", "codopant": "Lu", "share": 75}, "added_cations_1e14_per_cm2": {"Lu": 5.44, "Sn": 1.81}, "method": "Learned potentials made this structure. NEP89 quenched the two films, and PET-MAD relaxed them, and then, with every mass set to 25 u, melted the middle of the stack at 5000 K, held it at 3200 K for 4.5 ps, cooled it to 1400 K in 9 ps and then to 100 K, and relaxed it. r²SCAN at 500 eV (PAW, Γ point, dipole correction) then relaxed it for up to 12 steps, towards 0.12 eV/Å. Atoms tagged 0 stayed where the potentials put them, and those tagged 2 moved as one body. The undoped stacks' and crystalline oxides' values were calculated beforehand in the DFT code, with the same PAW files. A threshold shift is the vacuum step of a blank, which is the same stack with a layer of HfO₂, less this stack's.", "check_against_measurements": "This method missed its check: for six elements, differences between mean shifts were 0.32 V off, where 0.25 was allowed and predicting no change gives 0.44. That supports a large change's direction, and not its size. The other quantities are unchecked. No measured shift was compared for Lu. No measured shift was compared for Sn.", "limits": "There is no silicon channel, gate metal or fixed charge, and the layer was put at the interface by hand. The potentials have no explicit long-range electrostatics. PET-MAD's energies favour large dipoles more than r²SCAN's do, so it probably exaggerates differences between layers. The slab's free faces can set its gap. The melt's height is fixed by an assumed volume for each oxide, which the added thickness mostly repeats.", "note": "This is one small glass. Its step scatters from glass to glass by 0.6 to 1.2 V, depending on the layer, so only the mean of many is a prediction. A state's shares are as the DFT code divides it among the atoms, and another division would give other shares.", "zero_of_the_shifts": "The blank only adds HfO₂ to HfO₂, which should shift nothing, yet its vacuum step lies 0.26 ± 0.05 V from that of the stack with no layer, for an unknown cause. So the zero of these shifts is unsure by about that much, and those from the blank were mostly more negative than the measured ones.", "threshold_shift_of_all_cells_V": {"mean": -0.332, "standard_error": 0.072, "cells": 120, "mean_from_the_stack_with_no_layer": -0.061}, "r2SCAN": {"vacuum_step_hafnia_less_silica_eV": -2.534, "slab_gap_eV": 3.418, "highest_filled_state_shares": {"O": 0.9, "Si": 0.02, "Hf": 0.0, "Lu": 0.07, "Sn": 0.0}, "lowest_empty_state_shares": {"O": 0.56, "Si": 0.02, "Hf": 0.05, "Lu": 0.05, "Sn": 0.33}, "threshold_shift_V": 1.033, "largest_force_left_eV_per_angstrom": 0.105, "dopants": {"Lu": {"effective_coordination_number": 5.31, "oxygen_bond_angstrom": 2.215, "share_of_its_oxygens_on_Si": 0.41, "share_of_its_oxygens_on_Hf": 0.48}, "Sn": {"effective_coordination_number": 4.43, "oxygen_bond_angstrom": 1.99, "share_of_its_oxygens_on_Si": 0.11, "share_of_its_oxygens_on_Hf": 0.44}}, "Si_O_Si_bridges": 41, "oxygens_on_one_Si": 14, "O_O_bonds": 0}, "structure_from_the_learned_potentials": {"cell_angstrom": [10.5, 10.5, 29.0], "elements": "O Si O O O O Si O O O Si O O O Si O O Si O Si O Si O O O Si O Si Si O Si Si O O O O Si O O O O O Si O O O O O Si Si Si Si O O O O O O O O Si O O Si Si Si O O Si O Si O O Hf O Hf Hf Hf Hf O Hf O Hf Hf O O Hf O Hf O Hf O Hf O O Hf O O O Hf O Hf O O O O O O O O O O Hf O O O O O O O O O O O Hf Hf Hf O Hf O O Hf O O O O Hf O Hf O Hf O O O O O O Lu O O Lu Sn O Lu O Sn Lu O O Lu Lu O O O O", "tags": "010100001001101001000101011101000010001111011110110101011011111010010011112211221221121212112222111112212221122121222111122212211112121112222121111111111111111111111", "positions_angstrom": [[2.121, 7.28, 5.166], [6.674, 8.607, 9.869], [10.264, 1.556, 7.902], [4.727, 3.994, 13.332], [2.691, 8.242, 7.656], [8.355, 8.876, 6.721], [4.831, 10.38, 6.05], [0.05, 10.174, 5.941], [8.141, 3.168, 11.307], [6.27, 8.581, 8.289], [0.687, 0.964, 6.678], [2.747, 8.822, 11.208], [1.403, 2.398, 9.833], [10.127, 7.461, 5.538], [1.622, 7.634, 11.225], [0.096, 8.623, 7.953], [5.405, 4.219, 6.316], [6.01, 5.708, 9.964], [1.073, 3.748, 7.506], [0.381, 2.865, 8.661], [3.674, 9.359, 5.472], [8.714, 4.411, 10.507], [3.021, 3.514, 5.643], [9.032, 10.418, 11.542], [0.8, 4.905, 5.183], [7.814, 5.563, 18.966], [4.26, 1.711, 16.058], [4.651, 3.497, 11.789], [0.868, 6.426, 5.75], [5.14, 4.764, 10.937], [1.425, 3.586, 5.931], [3.498, 0.993, 8.273], [4.831, 1.484, 5.576], [4.603, 10.494, 7.643], [8.261, 8.378, 10.144], [6.742, 6.724, 6.559], [9.913, 8.779, 6.491], [4.023, 2.496, 7.875], [3.436, 0.542, 9.823], [0.447, 2.643, 12.38], [10.118, 0.254, 14.074], [0.365, 5.627, 16.436], [6.857, 8.356, 6.803], [5.941, 7.266, 10.472], [1.962, 6.508, 12.286], [9.811, 3.854, 9.41], [7.519, 5.195, 9.729], [1.055, 6.288, 7.369], [8.719, 6.282, 12.904], [9.504, 6.084, 15.646], [1.317, 7.613, 8.259], [9.19, 8.859, 11.404], [0.813, 2.128, 5.528], [0.226, 8.426, 11.328], [2.126, 0.716, 7.42], [4.422, 10.441, 12.296], [2.972, 3.392, 11.687], [6.137, 9.443, 5.807], [5.337, 2.123, 11.266], [1.575, 7.048, 9.72], [3.153, 10.348, 11.274], [9.276, 5.584, 11.535], [2.019, 3.405, 14.588], [5.452, 5.758, 6.93], [5.8, 0.606, 11.734], [3.242, 7.932, 6.138], [4.287, 6.706, 6.323], [6.262, 10.048, 10.568], [4.372, 2.923, 6.332], [5.309, 5.519, 8.536], [1.714, 2.362, 11.414], [8.274, 5.008, 15.986], [7.87, 2.006, 19.954], [6.074, 8.533, 19.71], [2.584, 3.361, 21.812], [4.334, 4.776, 22.298], [2.686, 3.058, 19.752], [9.661, 8.694, 19.721], [4.334, 10.023, 22.312], [6.088, 5.888, 22.018], [6.037, 3.081, 19.68], [9.583, 3.358, 21.816], [0.834, 4.773, 22.298], [2.642, 8.388, 19.564], [0.84, 4.499, 20.116], [2.584, 0.636, 22.016], [7.797, 0.642, 18.326], [4.333, 8.649, 23.784], [8.313, 2.944, 16.07], [7.83, 3.4, 23.771], [2.909, 3.0, 16.385], [4.172, 4.579, 16.265], [9.585, 2.107, 23.4], [2.583, 8.609, 21.828], [4.33, 3.404, 23.769], [0.835, 10.021, 22.312], [7.86, 0.685, 16.167], [6.275, 9.745, 18.166], [7.805, 7.161, 19.299], [0.929, 5.679, 18.33], [7.802, 4.559, 20.281], [7.836, 4.773, 22.302], [0.833, 6.207, 23.829], [7.878, 9.736, 20.162], [4.334, 0.964, 23.828], [6.081, 3.363, 21.814], [6.081, 8.611, 21.828], [2.379, 9.73, 18.13], [2.456, 4.285, 18.088], [0.834, 0.963, 23.83], [0.837, 3.402, 23.769], [4.341, 6.624, 14.298], [2.584, 7.354, 23.407], [6.216, 1.922, 18.018], [7.839, 6.207, 23.832], [9.584, 0.63, 22.021], [6.086, 0.636, 22.018], [0.721, 1.982, 19.666], [4.613, 7.228, 19.464], [9.307, 5.035, 18.51], [2.699, 1.806, 18.144], [9.585, 5.886, 22.014], [9.582, 8.607, 21.827], [4.334, 6.208, 23.827], [4.371, 5.692, 18.028], [7.832, 10.021, 22.314], [6.084, 2.111, 23.399], [6.451, 4.868, 18.342], [0.922, 0.66, 18.13], [2.628, 6.844, 18.116], [4.406, 1.964, 19.953], [2.585, 2.112, 23.398], [4.318, 4.503, 19.942], [2.583, 5.888, 22.013], [9.245, 2.282, 17.845], [0.845, 9.742, 20.189], [9.561, 3.199, 19.689], [7.834, 0.962, 23.833], [9.586, 7.354, 23.407], [0.834, 8.649, 23.784], [6.086, 7.356, 23.409], [4.306, 9.657, 20.096], [7.829, 8.648, 23.785], [9.651, 10.018, 18.166], [5.572, 6.769, 16.762], [8.706, 7.986, 12.769], [1.094, 1.57, 16.304], [4.377, 0.437, 17.953], [7.276, 5.845, 13.416], [6.623, 9.129, 14.644], [5.931, 0.788, 15.073], [0.658, 1.909, 14.361], [9.85, 5.978, 14.051], [8.79, 1.686, 12.531], [9.13, 7.619, 15.983], [5.106, 8.095, 15.37], [8.701, 9.306, 14.841], [4.436, 9.778, 16.052], [0.57, 7.307, 19.456], [2.897, 5.227, 13.583], [6.002, 5.007, 14.87], [6.598, 2.938, 15.197], [9.372, 2.794, 14.479], [6.783, 0.864, 12.993], [2.06, 0.851, 11.93]]}, "structure_after_r2SCAN": {"cell_angstrom": [10.5, 10.5, 29.0], "elements": "O Si O O O O Si O O O Si O O O Si O O Si O Si O Si O O O Si O Si Si O Si Si O O O O Si O O O O O Si O O O O O Si Si Si Si O O O O O O O O Si O O Si Si Si O O Si O Si O O Hf O Hf Hf Hf Hf O Hf O Hf Hf O O Hf O Hf O Hf O Hf O O Hf O O O Hf O Hf O O O O O O O O O O Hf O O O O O O O O O O O Hf Hf Hf O Hf O O Hf O O O O Hf O Hf O Hf O O O O O O Lu O O Lu Sn O Lu O Sn Lu O O Lu Lu O O O O", "tags": "010100001001101001000101011101000010001111011110110101011011111010010011112211221221121212112222111112212221122121222111122212211112121112222121111111111111111111111", "positions_angstrom": [[2.121, 7.28, 5.166], [6.688, 8.578, 9.858], [10.264, 1.556, 7.902], [4.772, 3.896, 13.299], [2.691, 8.242, 7.656], [8.355, 8.876, 6.721], [4.831, 10.38, 6.05], [0.05, 10.174, 5.941], [8.16, 3.168, 11.347], [6.27, 8.581, 8.289], [0.687, 0.964, 6.678], [2.771, 8.813, 11.226], [1.405, 2.382, 9.827], [10.127, 7.461, 5.538], [1.643, 7.629, 11.217], [0.096, 8.623, 7.953], [5.405, 4.219, 6.316], [6.012, 5.697, 9.957], [1.073, 3.748, 7.506], [0.381, 2.865, 8.661], [3.674, 9.359, 5.472], [8.718, 4.394, 10.503], [3.021, 3.514, 5.643], [9.039, 10.397, 11.51], [0.8, 4.905, 5.183], [7.918, 5.415, 18.889], [4.364, 1.572, 16.006], [4.678, 3.46, 11.743], [0.868, 6.426, 5.75], [5.134, 4.762, 10.936], [1.425, 3.586, 5.931], [3.498, 0.993, 8.273], [4.831, 1.484, 5.576], [4.603, 10.494, 7.643], [8.275, 8.342, 10.136], [6.742, 6.724, 6.559], [9.913, 8.779, 6.491], [4.023, 2.496, 7.875], [3.434, 0.538, 9.824], [0.474, 2.628, 12.378], [10.183, 0.166, 14.016], [0.436, 5.545, 16.368], [6.857, 8.356, 6.803], [5.955, 7.249, 10.477], [1.982, 6.506, 12.29], [9.801, 3.832, 9.408], [7.511, 5.16, 9.732], [1.055, 6.288, 7.369], [8.75, 6.25, 12.868], [9.551, 5.986, 15.606], [1.317, 7.613, 8.259], [9.211, 8.837, 11.38], [0.813, 2.128, 5.528], [0.253, 8.426, 11.319], [2.126, 0.716, 7.42], [4.454, 10.442, 12.28], [2.995, 3.376, 11.654], [6.137, 9.443, 5.807], [5.362, 2.099, 11.195], [1.595, 7.044, 9.718], [3.171, 10.34, 11.272], [9.306, 5.58, 11.492], [2.106, 3.282, 14.564], [5.452, 5.758, 6.93], [5.824, 0.589, 11.677], [3.242, 7.932, 6.138], [4.287, 6.706, 6.323], [6.269, 10.022, 10.532], [4.372, 2.923, 6.332], [5.309, 5.519, 8.536], [1.728, 2.349, 11.4], [8.333, 4.903, 15.954], [7.987, 1.854, 19.898], [6.188, 8.385, 19.634], [2.702, 3.207, 21.738], [4.452, 4.621, 22.224], [2.786, 2.922, 19.676], [9.782, 8.564, 19.644], [4.452, 9.868, 22.237], [6.206, 5.733, 21.943], [6.151, 2.937, 19.608], [9.701, 3.203, 21.742], [0.952, 4.618, 22.224], [2.765, 8.233, 19.496], [0.954, 4.368, 20.056], [2.702, 0.481, 21.941], [7.911, 0.497, 18.254], [4.451, 8.494, 23.709], [8.355, 2.83, 16.053], [7.948, 3.246, 23.696], [3.012, 2.852, 16.33], [4.311, 4.411, 16.255], [9.703, 1.952, 23.325], [2.701, 8.455, 21.754], [4.448, 3.249, 23.694], [0.953, 9.867, 22.237], [7.945, 0.569, 16.106], [6.39, 9.602, 18.097], [7.898, 7.007, 19.234], [1.032, 5.545, 18.25], [7.908, 4.416, 20.208], [7.954, 4.619, 22.227], [0.952, 6.053, 23.754], [7.994, 9.585, 20.091], [4.453, 0.81, 23.754], [6.199, 3.209, 21.74], [6.2, 8.456, 21.754], [2.502, 9.57, 18.071], [2.512, 4.13, 18.004], [0.953, 0.809, 23.755], [0.955, 3.247, 23.694], [4.39, 6.49, 14.295], [2.702, 7.2, 23.333], [6.343, 1.794, 17.947], [7.958, 6.053, 23.757], [9.702, 0.476, 21.946], [6.204, 0.481, 21.943], [0.832, 1.848, 19.597], [4.71, 7.095, 19.424], [9.418, 4.899, 18.452], [2.819, 1.653, 18.092], [9.703, 5.731, 21.939], [9.7, 8.452, 21.752], [4.452, 6.054, 23.753], [4.478, 5.564, 17.963], [7.951, 9.866, 22.239], [6.202, 1.957, 23.324], [6.556, 4.725, 18.274], [1.053, 0.507, 18.076], [2.735, 6.696, 18.053], [4.522, 1.846, 19.896], [2.703, 1.957, 23.323], [4.415, 4.371, 19.865], [2.701, 5.733, 21.938], [9.349, 2.154, 17.785], [0.95, 9.618, 20.117], [9.672, 3.053, 19.615], [7.952, 0.808, 23.759], [9.704, 7.199, 23.333], [0.952, 8.494, 23.709], [6.204, 7.202, 23.334], [4.428, 9.519, 20.032], [7.948, 8.493, 23.71], [9.767, 9.885, 18.09], [5.654, 6.687, 16.748], [8.752, 7.953, 12.754], [1.227, 1.39, 16.24], [4.488, 0.273, 17.869], [7.308, 5.81, 13.376], [6.694, 9.019, 14.577], [6.006, 0.665, 14.983], [0.738, 1.793, 14.32], [9.877, 5.908, 14.009], [8.825, 1.656, 12.532], [9.177, 7.516, 15.971], [5.202, 7.966, 15.31], [8.778, 9.199, 14.796], [4.507, 9.638, 15.974], [0.685, 7.178, 19.382], [2.913, 5.151, 13.517], [6.068, 4.866, 14.8], [6.682, 2.807, 15.108], [9.473, 2.702, 14.514], [6.812, 0.832, 12.93], [2.094, 0.849, 11.948]]}, "run_times": ["melt and quench of 2 cells with the learned potential PET-MAD, 64 runs (165 atoms): 3,863 to 7,156 s each on 4 vCPUs (AMD EPYC).", "r²SCAN relaxation, 128 runs (165 atoms): 141 to 1,082 s each on 16 vCPUs (AMD EPYC, Intel Xeon).", "HSE06 single point, 4 runs (165 atoms): 471 to 678 s each on 16 vCPUs (AMD EPYC)."]}